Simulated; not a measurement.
{"formula": "Ni3GeAs", "space_group": "Pmmn", "property": "optical response and colour of a metal", "method": {"name": "r²SCAN", "program": "dft", "known_error": "In our tests on 21 metals, its reflectance near 633 nm missed the measured one by 4 percentage points in the median, but by 19 to 28 in copper, TiN and AuAl₂, and in an earlier test by 38 in VN."}, "notes": ["The spectrum is that of independent particles, without local fields or spin–orbit coupling. The free electrons' damping isn't calculated, but taken as 0.1 eV. The transitions between bands are smeared by 0.1 eV, and their lifetimes, which would smooth peaks and dips, are left out.", "A reflectance is a flat surface's at normal incidence, and the colour is that of its mirror reflection in daylight. They and ε are means over polarisations. The film is free-standing and has that mean ε, and the sunlight is AM1.5G. The sphere is far smaller than the wavelength, and a value for a range is a mean over photon energy.", "The lowest plasmon is taken as the first energy at which ε₁ rises through zero with an ε₂ under 2, or under 5 if that zero is sharp. The strongest peak of energy loss can lie far higher. Over 8 eV ε₁ often grazes zero, so the plasmon can be many eV wide, and another zero could have counted. Its energy hasn't been tested against measurement."], "values": {"unscreened_plasma_energy_of_free_electrons_eV": 4.47, "least_unscreened_plasma_energy_over_polarisations_eV": 3.74, "polarisation_of_plasmon_and_onset": "along a", "lowest_plasmon_eV": 19.41, "interband_onset_eV": null, "reflectance_percent": {"450 nm": 39, "550 nm": 47, "633 nm": 53, "650 nm": 54}, "permittivity_at_633_nm": {"ε1": -2.9, "ε2": 14}, "interband_ε2": {"0.5 eV": 72, "0.75 eV": 45, "1 eV": 34, "1.25 eV": 26, "1.5 eV": 17, "2 eV": 13, "3 eV": 9.8, "5 eV": 13}, "plasmonic_quality_−ε1/ε2_at_633_nm": 0.21, "colour_CIELAB": {"L*": 74, "a*": 2, "b*": 9, "C*": 9}, "sunlight_absorbed_by_an_opaque_piece_percent": 42, "daylight_through_a_10_nm_film_percent": 35, "width_of_hyperbolic_range_eV": 0.0, "absorption_of_a_small_sphere_in_water_um2_per_um3": {"400 to 700 nm": 20, "700 to 1350 nm": 6.0}, "mean_interband_ε2_from_800_to_2500_nm": 36}, "structure": {"origin_choice": 2, "cell": {"a": 3.764, "b": 5.035, "c": 6.651}, "sites": [["Ni", "2a", 0.25, 0.25, 0.0803], ["Ni", "4e", 0.25, 0.4995, 0.7273], ["Ge", "2b", 0.25, 0.75, 0.12], ["As", "2a", 0.25, 0.25, 0.4264]], "relaxed_in": "r²SCAN", "starting_structure": "a calculated one from the Alexandria database"}, "ground_state": {"method": "r²SCAN", "program": "dft", "energy_above_hull_meV_per_atom": 59, "magnetic_order": "none"}, "notes_on_the_results": {"notes": ["The free electrons' plasma energy is 4.47 eV (5.5 along a, 3.9 along b and 3.7 along c). The plasmon is given for light polarised along a, where the crystal conducts best. That polarisation's ε₁ first rises through zero at 2.45 eV, but with an ε₂ of 11 that is too damped to count as a plasmon. The lowest zero that is sharp, or has little loss, is the plasmon at 19.41 eV.", "Up to 8 eV, the mean ε₂ of the transitions between bands has a local peak of 14 at 4.7 eV. For light polarised along a, the ε₂ of the transitions between bands is already over 1 at 0.3 eV, the lowest energy that is looked at, so no onset is given. A clear window, in which it stays under 1 just above the plasmon, is looked for only where the plasmon lies under 5 eV.", "At 633 nm, by axis, ε is −4.2 + 13i along a, 0.37 + 14i along b and −4.9 + 14i along c. Depending on the polarisation, it reflects 54% along a, 47% along b and 56% along c, a contrast of 9 points.", "The absorption of a small sphere of it in water has no strong, clear peak between 0.5 and 5 eV. The sphere's plasmon needs ε₁ near −3.5 and a small ε₂.", "From 1.92 eV to 2.76 eV, ε₁ is negative for one polarisation and positive for another, and that is the widest of several such stretches. But to count as hyperbolic it has to be larger in size than ε₂ in both, and no such range is 0.05 eV wide. Within that stretch it comes nearest at 2.38 eV, where ε is −0.45 + 11i along a, 2.5 + 11i along b and −2.5 + 11i along c."]}, "run_times": {"this_property": ["r²SCAN single point with independent-particle optics (10 atoms, 480 k-points, 240-point k-mesh for the optics, 157 bands, k·p interpolation between the k-points): 2.4 min on 4 vCPUs (Intel Xeon)."]}}